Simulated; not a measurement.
{"formula": "MnMoN2", "space_group": "Pbcm", "property": "surface energy and band edges", "of": {"face": "(0 1 0)", "termination": "N, with MnMo at 0.84 Å beneath it as cut"}, "method": {"name": "r²SCAN on a slab", "program": "dft"}, "notes": ["Those differ slightly, which adds to the error of any difference between the runs, and can by itself fail a check.", "The cut breaks 12.5 Mn–Mn (2.80 to 3.02 Å), 12.5 Mn–N (2.23 Å), 12.5 Mo–Mo (2.90 to 2.91 Å) and 12.5 Mo–N (2.12 Å) bonds per nm², for the two new faces together.", "The slab is bare and stoichiometric. A learned potential (PET-OMat) chose its cut and starting positions, from which r²SCAN relaxed it, with its middle held.", "The remaining notes are on the crystal's structure and ground state.", "r²SCAN can choose the wrong magnetic order, or give one to a crystal that really has none."], "caution": "Some of these results are doubtful; see the notes after them.", "structure": {"cell": {"a": 2.896, "b": 5.037, "c": 11.014}, "sites": [["Mn", "4c", 0.2117, 0.25, 0], ["Mo", "4d", 0.2504, 0.249, 0.25], ["N", "8e", 0.2527, 0.5839, 0.6319]], "relaxed_in": "r²SCAN", "starting_structure": "a calculated one from the Materials Project", "slab": {"atoms": 128, "thickness_A": 20.1, "surface_cell": {"a": 5.79, "b": 11.01, "gamma": 90.0}}}, "values": {"surface_energy_J_per_m2": null, "ionisation_energy_eV": null, "electron_affinity_eV": null}, "ground_state": {"method": "r²SCAN", "program": "dft", "energy_above_hull_meV_per_atom": 11, "magnetic_order": "antiferromagnetic"}, "notes_on_the_results": {"notes": ["The slab, or the cell that it's set against, may not have kept the crystal's state of spins and orbitals, since the slab has under a quarter of that cell's gap. So its figures are unreliable, and none is given as a value.", "The remaining notes are on the crystal's structure and ground state.", "The crystal's relaxation began in space group P6_3/mmc with 8 atoms in the primitive cell, and didn't keep that symmetry.", "The crystal lies 11 meV per atom above another structure of this formula, one from our own calculations in space group P6_3/mmc.", "A non-collinear magnetic order, of which none was calculated, is likely to be lower.", "Without a U, the gap in r²SCAN of a compound with moments on an open d shell can be several times too narrow."], "on_the_method": {"known_error": "None applies, since it gives no value."}}, "run_times": {"this_property": ["The learned potential PET-OMat, first guess at the structure, which DFT may not use (32 atoms): 13 s on 4 vCPUs (AMD EPYC).", "The learned potential PET-OMat, screening and relaxations of candidate slabs, 4 runs: from 80 s (at most 96 atoms, 1 face) to 5.2 min (at most 200 atoms, 7 faces) on 16 vCPUs, summing to 12 min.", "r²SCAN relaxation in a fixed cell, 7 runs (spin-polarised, cell with vacuum): from 2.2 min (32 atoms, 20 k-points, 8 steps) to 20 min (64 atoms, 56 k-points, 5 steps) on 16 vCPUs, summing to 44 min.", "r²SCAN single point, 9 runs (spin-polarised): from 35 s (32 atoms, 16 k-points, cell with vacuum) to 9.6 min (128 atoms, 50 k-points, cell with vacuum) on 16 vCPUs (AMD EPYC), summing to 31 min.", "r²SCAN single point (64 atoms, 110 k-points, spin-polarised, cell with vacuum): 7.2 min on 32 vCPUs (AMD EPYC).", "r²SCAN relaxation in a fixed cell (128 atoms, 28 k-points, spin-polarised, cell with vacuum, 10 steps): 90 min on 32 vCPUs (AMD EPYC).", "HSE06 single point with band energies (32 atoms, 24 k-points, bands at 3 k-points, spin-polarised): 76 s on 16 vCPUs (AMD EPYC).", "r²SCAN single point with band energies (32 atoms, 24 k-points, bands at 1 k-point, spin-polarised): 17 s on 4 vCPUs (AMD EPYC).", "r²SCAN single point with band energies (32 atoms, 64 k-points, bands at 1 k-point, spin-polarised): 12 s on 16 vCPUs (AMD EPYC).", "HSE06 single point, unfinished (96 atoms, 8 k-points, spin-polarised, cell with vacuum): 5.0 h on 32 vCPUs (AMD EPYC).", "HSE06 single point (32 atoms, 16 k-points, spin-polarised, cell with vacuum): 56 min on 16 vCPUs (AMD EPYC).", "Together these used 250 vCPU-hours.", "These runs were for 3 cuts of its faces together."]}}